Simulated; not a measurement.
{"formula": "LaMg3Cu8", "space_group": "R3m", "property": "orbital make-up of the electronic states", "method": {"name": "r²SCAN, with Löwdin's projections of the states", "program": "our DFT code", "known_error": "In our tests on 61 crystals, our DFT code and VASP agreed within 0.05 eV on a centre and 1 point on a share nine times in ten, but another choice of orbitals often changes a share by 10 to 60% of itself, and typically moves a centre by 0.1 eV, or by 0.3 for an early metal's d and 0.7 for a metal's p."}, "notes": ["Our DFT code projects the states on free atoms' orbitals, made orthogonal by Löwdin's method, and our own script averages over energy, so counts and shares are approximate.", "A shell's centre is the mean energy of the middle 80% of its filled states, over all its element's atoms, and its marks are the means around their 10% and 90% points. Its count includes its share of the bonds, so a formally empty shell has one too.", "Energies are from the Fermi level, and states are counted down to −12 eV, or −17 for La 5d. A shell may have gaps between its marks, so its centre is a mean and needn't be a level. Weight in a distant band can pull a mark far out, and the centre too.", "Densities of states are of both spins, and are converged to about 5%, except beside narrow peaks and in dips. Those at the Fermi level are averaged over about 0.1 eV, so beside a steep edge they take in its tail.", "The d shell of La is wide enough to take in part of the neighbours' states, so its weight in the filled states and at the Fermi level can be too high.", "The f shell of La is empty in the free atom, so its count is mixed in from other states, and its weight in the filled states and at the Fermi level depends much on the projection."], "caution": "Some of these results are doubtful; see the notes after them.", "structure": {"cell": {"a": 5.017, "c": 25.198}, "sites": [["La", "3a", 0, 0, 0], ["Mg", "3a", 0, 0, 0.1293], ["Mg", "3a", 0, 0, 0.4953], ["Mg", "3a", 0, 0, 0.6114], ["Cu", "3a", 0, 0, 0.3093], ["Cu", "3a", 0, 0, 0.8119], ["Cu", "9b", 0.1661, 0.8339, 0.3991], ["Cu", "9b", 0.1684, 0.8316, 0.8918]], "relaxed_in": "r²SCAN", "starting_structure": "a calculated one from the Alexandria database"}, "values": {"filled_shells": {"La 5d": {"electrons_per_atom": 3.1, "centre_eV": -2.53, "lower_mark_eV": -5.1, "upper_mark_eV": -0.2}, "La 4f": {"electrons_per_atom": 0.2, "centre_eV": -2.15, "lower_mark_eV": -4.1, "upper_mark_eV": -0.2}, "Cu 3d": {"electrons_per_atom": 9.8, "centre_eV": -3.19, "lower_mark_eV": -4.2, "upper_mark_eV": -2.2}}, "states_at_the_fermi_level_per_eV_per_atom": 0.6, "mean_states_per_eV_per_atom_in_ranges_from_the_fermi_level": {"−1.5 to 0 eV": 0.37, "−0.3 to 0 eV": 0.42, "0 to 0.3 eV": 0.46, "0 to 1.5 eV": 0.36}, "shares_at_the_fermi_level_percent": {"La 5d": 24, "Cu 3d": 17, "La 4f": 2, "the rest": 57}, "states_at_the_fermi_level_per_eV_per_atom_of_its_element": {"La 5d": 1.72, "La 4f": 0.13, "Cu 3d": 0.16}}, "ground_state": {"method": "r²SCAN", "program": "our DFT code", "energy_above_hull_meV_per_atom": 31, "magnetic_order": "none"}, "notes_on_the_results": {"notes": ["Within 1.5 eV of the Fermi level the density of states, per eV and atom and averaged over about 0.1 eV, is highest (0.60) at the Fermi level. It stays above half of that from −1.18 to +0.42 eV. Within 1.5 eV of the Fermi level it is lowest (0.23) at +0.60 eV.", "The rest of the states lies in shells that aren't named, such as most elements' outer s, or in no orbital, as between the atoms. At the Fermi level it is so large that the named shells are a poor description. Most metals' empty p shells aren't projected on, so their neighbours' counts and shares take in part of that weight."]}, "run_times": {"this_property": ["Our DFT code, r²SCAN single point with density of states (12 atoms, 8×8×8 k-mesh, 15×15×15 k-mesh for the density of states): 82 s on 16 vCPUs (AMD EPYC)."]}}